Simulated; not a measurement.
{"reaction": "GaMe2(iBu) → GaHMe2 + Me2C=CH2", "what": "β-Hydride elimination from iBu in isobutyldimethylgallium, in the gas", "ligands": {"Me": "methyl", "iBu": "isobutyl"}, "about": "Each species is calculated as one uncharged molecule in vacuum, in its lowest form found, whatever its form in a real solid, liquid or vapour. Molecules are chosen to fill series, and some have never been made.", "series": ["β-Hydride elimination from iBu in MMe2(iBu), in the gas", "β-Hydride elimination from X in GaMe2X, in the gas", "β-Hydride elimination from iBu in Ga(iBu)Z2, in the gas"], "method": {"program": "The DFT code, in Gaussian basis sets, with all electrons and scalar relativity (X2C).", "structures": "Shapes, conformers and spins were searched with the learned potential OrbMol-v2. The lowest few of each spin were then relaxed in PBE0-D3(BJ), which also gave the harmonic vibrations. That used x2c-TZVPPall on C and H, and the energies' basis on other atoms.", "energies": "Single points on those structures, each with a search for lower electronic states, in x2c-TZVPPall (quadruple zeta from K on) with added diffuse functions, and with no counterpoise correction. Open shells are unrestricted, and so is a singlet where that lowers it. Each species has the spin that is lowest in ωB97M-V, which is the main method. ωB97M(2) is a double hybrid.", "CCSD(T)": "On restricted Hartree–Fock orbitals, in x2c-TZVPPall, plus MP2's change on going to x2c-QZVPPall with added diffuse functions. Hf to Hg instead have cc-pwCVTZ-PP and cc-pwCVQZ-PP, with core potentials. The valence is correlated, with any shells just under it, and the rest is frozen. It isn't extrapolated to a complete basis.", "thermal_terms": "An ideal gas at 1 bar, of rigid rotors with PBE0-D3(BJ)'s unscaled harmonic vibrations. The entropy of modes under about 100 cm⁻¹ is damped by Grimme's formula. Only one conformer counts, so entropies and free energies of floppy molecules are rough. All the methods share these terms, and the spin–orbit shift.", "charges_and_bond_orders": "Intrinsic charges and spin populations come from the DFT code's own form of intrinsic atomic orbitals, and bond orders are Wiberg–Mayer indices in similar orbitals.", "spin_orbit_coupling": "Only degenerate radicals' first-order lowering is counted, from their PBE0 orbitals, or for a free atom from the DFT code's built-in PBE atom."}, "check_against_measurements": "This kind of step is unchecked, as the check had no such case. On 16 measured enthalpies of reductive elimination (of H2, CH4, SiH4 or a halogen, mostly from groups 13 and 14), ωB97M-V is off by a mean of 11 kJ/mol (3.7%), and passes the marks that were set beforehand.", "check_of_the_search": "Of 139 random reactions that were searched again, with 2.5 times the effort and other random starts, 0 of 263 species and 2 of 32 saddles came out over 4 kJ/mol lower. The largest fall in a barrier was 41 kJ/mol (13%). The reaction enthalpies moved by a mean of 0.1 kJ/mol (0.04%). That leaves out 1 whose repeat hadn't ended.", "products_less_reactants": {"enthalpy_at_298_K_kJ_per_mol": {"ωB97M-V": 93.8, "PBE0-D3(BJ)": 102.0, "r²SCAN-D4": 93.9, "ωB97M(2)": 96.7, "CCSD(T)": 96.5}, "agreement": "The 5 values agree on its sign. They span 8 kJ/mol, or 9% of ωB97M-V's.", "its_parts_kJ_per_mol": {"ωB97M-V electronic energy": 110.1, "spin–orbit shift": 0.0, "PBE0-D3(BJ) zero-point energy": -17.2, "heating to 298 K": 1.0}, "PBE0-D3(BJ)_entropy_at_298_K_J_per_mol_K": 155, "ωB97M-V_Gibbs_energy_at_1_bar_kJ_per_mol": {"298 K": 48, "500 K": 14, "700 K": -19}, "D3(BJ)_dispersion's_part_of_PBE0's_value_kJ_per_mol": 12.5}, "barrier": {"path": "One step, in the reactant's spin, in which a hydrogen moves from the ligand's β carbon to the centre, through a four-membered ring. No other mechanism was searched, and one may be faster.", "search": "It's the lowest found in 16 tries with the learned potential OrbMol-v2, refined in PBE0-D3(BJ). Only the potential's own saddle, which lies close by, was followed downhill to both sides.", "check_against_measurements": "A check on 9 measured activation energies (of β-hydride elimination from alkyls of B, Al and Ga, and of the decay of SiH4, Si2H6 and GeH4) missed its marks, as only 5 gave a saddle in PBE0. With ωB97M-V added for such saddles, 9 of the same cases give one, and ωB97M-V is off by a mean of 10 kJ/mol (6.3%), and most on Si2H6, whose saddle lies under its products. Its changes between like molecules are 83% off, and too few are clear for a verdict.", "from_the_separate_reactants_to_the_saddle_without_tunnelling": {"enthalpy_at_298_K_kJ_per_mol": {"ωB97M-V": 126.4, "PBE0-D3(BJ)": 120.3, "r²SCAN-D4": 106.9, "ωB97M(2)": 126.1, "CCSD(T)": 125.2}, "agreement": "The 5 values agree on its sign. They span 20 kJ/mol, or 15% of ωB97M-V's.", "its_parts_kJ_per_mol": {"ωB97M-V electronic energy": 139.2, "spin–orbit shift": 0.0, "PBE0-D3(BJ) zero-point energy": -10.3, "heating to 298 K": -2.4}, "PBE0-D3(BJ)_entropy_at_298_K_J_per_mol_K": -30, "ωB97M-V_Gibbs_energy_at_1_bar_kJ_per_mol": {"298 K": 135, "500 K": 139, "700 K": 142}, "D3(BJ)_dispersion's_part_of_PBE0's_value_kJ_per_mol": -3.5}, "saddle_in_PBE0-D3(BJ)": {"imaginary_wavenumber_cm⁻¹": 688, "breaking": [{"bond": "C–H", "length_Å": 1.698, "order": 0.27}, {"bond": "Ga–C", "length_Å": 2.14, "order": 0.52}], "forming": [{"bond": "Ga–H", "length_Å": 1.671, "order": 0.56}], "moving_hydrogen's_intrinsic_charge_e": -0.12, "centre's_intrinsic_charge_e": 0.7, "atoms_Å": "Ga 0.000 0.000 0.000; C -1.605 -0.651 -0.926; H -2.504 -0.222 -0.483; H -1.588 -0.385 -1.983; H -1.670 -1.737 -0.849; C 0.525 -0.129 1.888; H 0.622 -1.175 2.182; H -0.225 0.339 2.528; H 1.480 0.367 2.069; C 1.093 1.440 -2.706; C 1.619 0.929 -1.397; C 2.611 1.812 -0.700; C 1.706 -0.468 -1.204; H 1.902 1.379 -3.442; H 0.267 0.830 -3.069; H 0.765 2.477 -2.637; H 0.307 1.558 -0.522; H 3.548 1.782 -1.267; H 2.270 2.846 -0.648; H 2.821 1.457 0.308; H 1.378 -1.121 -2.004; H 2.479 -0.851 -0.549"}}, "rates": {"method": "Transition-state theory for this one path, with no tunnelling or recrossing. It's capped where the step or its reverse would outrun the collisions of hard spheres 5 Å across. It's the forward rate alone, in the high-pressure limit, so a small molecule at a reactor's pressure can be far slower, and a surface far faster. The rates aren't checked against measurements, and an error of 10 kJ/mol changes one 8-fold at 300 °C. The methods share their entropies, whose error can be tenfold too, and isn't in the spread.", "200 °C": {"log10_of_the_rate_per_s": {"ωB97M-V": -2.3, "PBE0-D3(BJ)": -1.6, "r²SCAN-D4": -0.2, "ωB97M(2)": -2.3, "CCSD(T)": -2.2}, "spread_across_methods_in_powers_of_ten": 2.2, "in_ωB97M-V": {"set_by": "the saddle", "ΔH_kJ_per_mol": 126, "log10_of_the_prefactor_of_exp(−ΔH/RT)_per_s": 11.6}}, "300 °C": {"log10_of_the_rate_per_s": {"ωB97M-V": 0.3, "PBE0-D3(BJ)": 0.9, "r²SCAN-D4": 2.1, "ωB97M(2)": 0.3, "CCSD(T)": 0.4}, "spread_across_methods_in_powers_of_ten": 1.8, "in_ωB97M-V": {"set_by": "the saddle", "ΔH_kJ_per_mol": 126, "log10_of_the_prefactor_of_exp(−ΔH/RT)_per_s": 11.8}}, "400 °C": {"log10_of_the_rate_per_s": {"ωB97M-V": 2.2, "PBE0-D3(BJ)": 2.6, "r²SCAN-D4": 3.7, "ωB97M(2)": 2.2, "CCSD(T)": 2.3}, "spread_across_methods_in_powers_of_ten": 1.5, "in_ωB97M-V": {"set_by": "the saddle", "ΔH_kJ_per_mol": 126, "log10_of_the_prefactor_of_exp(−ΔH/RT)_per_s": 11.9}}}, "species": [{"species": "GaMe2(iBu)", "name": "isobutyldimethylgallium", "formula": "C6H15Ga", "spin": "singlet", "starts_relaxed": {"by the learned potential": 32, "by DFT, until clearly higher": 3}, "in_PBE0-D3(BJ)": {"bonds_to_the_centre": [{"ligand": "Me", "count": 2, "distances_Å": {"Ga–C": 1.967}, "bond_order": 0.87, "relaxed_force_constant_N_per_m": 223, "ligand's_intrinsic_charge_e": -0.32}, {"ligand": "iBu", "count": 1, "distances_Å": {"Ga–C": 1.972}, "bond_order": 0.85, "relaxed_force_constant_N_per_m": 219, "ligand's_intrinsic_charge_e": -0.29}], "angles_degrees": {"C–Ga–C": [119, 120, 121]}, "centre's_charge_e": {"intrinsic": 0.92, "Bader": 1.31}, "dipole_moment_D": 0.15, "highest_filled_level_eV": -7.01, "orbital_gap_eV": 6.5, "zero_point_energy_kJ_per_mol": 504.0, "entropy_at_298_K_J_per_mol_K": 457, "strongest_harmonic_infrared_bands_[cm⁻¹,km/mol]": [[574, 40], [776, 71], [3029, 58], [3091, 42], [3113, 107]], "atoms_Å": "Ga 0.000 0.000 0.000; C -1.768 0.722 -0.474; H -2.282 1.052 0.434; H -1.712 1.569 -1.158; H -2.392 -0.052 -0.926; C 0.087 -1.690 0.999; H -0.445 -2.474 0.454; H -0.414 -1.585 1.965; H 1.109 -2.025 1.176; C 1.200 0.984 -2.953; C 1.519 1.847 -1.740; C 2.781 2.664 -1.985; C 1.636 0.989 -0.482; H 1.987 0.240 -3.110; H 0.255 0.447 -2.827; H 1.118 1.580 -3.864; H 0.688 2.549 -1.602; H 3.641 2.004 -2.134; H 2.686 3.295 -2.873; H 3.004 3.310 -1.134; H 2.466 0.281 -0.590; H 1.898 1.617 0.380"}}, {"species": "GaHMe2", "name": "hydridodimethylgallium", "formula": "C2H7Ga", "spin": "singlet", "starts_relaxed": {"by the learned potential": 16, "by DFT, until clearly higher": 1}, "in_PBE0-D3(BJ)": {"bonds_to_the_centre": [{"ligand": "H", "count": 1, "distances_Å": {"Ga–H": 1.565}, "bond_order": 0.92, "relaxed_force_constant_N_per_m": 216, "ligand's_intrinsic_charge_e": -0.18}, {"ligand": "Me", "count": 2, "distances_Å": {"Ga–C": 1.959}, "bond_order": 0.9, "relaxed_force_constant_N_per_m": 232, "ligand's_intrinsic_charge_e": -0.31}], "angles_degrees": {"C–Ga–C": [121], "C–Ga–H": [119, 121]}, "centre's_charge_e": {"intrinsic": 0.8, "Bader": 1.27}, "dipole_moment_D": 0.6, "highest_filled_level_eV": -7.66, "orbital_gap_eV": 6.71, "zero_point_energy_kJ_per_mol": 203.4, "entropy_at_298_K_J_per_mol_K": 322, "strongest_harmonic_infrared_bands_[cm⁻¹,km/mol]": [[562, 59], [742, 66], [774, 87], [785, 68], [1936, 252]], "atoms_Å": "Ga 0.000 0.000 0.000; H -0.728 -0.701 -1.194; C -0.980 1.199 1.199; H -0.917 0.829 2.226; H -0.518 2.190 1.194; H -2.031 1.305 0.932; C 1.911 -0.339 0.271; H 2.302 0.150 1.163; H 2.475 0.019 -0.595; H 2.100 -1.412 0.346"}}, {"species": "Me2C=CH2", "name": "isobutene", "formula": "C4H8", "smiles": "C=C(C)C", "spin": "singlet"}], "run_times": ["search over shapes, conformers and spins, with the learned potential OrbMol-v2, 3 runs (10 to 22 atoms): 18 to 102 s each on 4 vCPUs (AMD EPYC, Intel Xeon).", "PBE0-D3(BJ) relaxations and vibrations, in the DFT code (22 atoms): 212 s on 8 vCPUs (AMD EPYC).", "single points in four functionals, with PBE0's charges and bond orders, in the DFT code, 2 runs (22 atoms): 162 to 167 s each on 8 vCPUs (AMD EPYC).", "PBE0-D3(BJ) relaxations and vibrations, in the DFT code, 2 runs (10 to 12 atoms): 16 to 68 s each on 4 vCPUs (AMD EPYC).", "single points in four functionals, with PBE0's charges and bond orders, in the DFT code, 2 runs (10 to 12 atoms): 46 to 53 s each on 4 vCPUs (AMD EPYC).", "CCSD(T) in a triple-zeta basis, and MP2 in a quadruple-zeta one, in the DFT code, 2 runs (22 atoms): 225 to 282 s each on 32 vCPUs (AMD EPYC).", "CCSD(T) in a triple-zeta basis, and MP2 in a quadruple-zeta one, in the DFT code, 2 runs (10 to 12 atoms): 16 to 27 s each on 8 vCPUs (AMD EPYC).", "search for the saddle point, with the learned potential OrbMol-v2 (22 atoms): 356 s on 4 vCPUs (Intel Xeon).", "PBE0-D3(BJ) saddle search and vibrations, in the DFT code (22 atoms): 136 s on 8 vCPUs (AMD EPYC)."]}